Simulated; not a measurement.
{"material": "amorphous SiO₂/largely crystalline HfO₂ with an oxide layer of 50% In and 50% Nb, at 10.9×10¹⁴ cations/cm²", "family": "thinner and thicker dipole layers between amorphous silica and largely crystalline hafnia", "design": {"dopant": "Nb", "codopant": "In", "share": 50, "cations": 12}, "added_cations_1e14_per_cm2": {"In": 5.44, "Nb": 5.44}, "method": "Learned potentials made this structure. NEP89 quenched the two films, and PET-MAD relaxed them, and then, with every mass set to 25 u, melted the middle of the stack at 5000 K, held it at 3200 K for 4.5 ps, cooled it to 1400 K in 9 ps and then to 100 K, and relaxed it. r²SCAN at 500 eV (PAW, Γ point, dipole correction) then relaxed it for up to 12 steps, towards 0.12 eV/Å. Atoms tagged 0 stayed where the potentials put them, and those tagged 2 moved as one body. The undoped stacks' and crystalline oxides' values were calculated beforehand in the DFT code, with the same PAW files. A threshold shift is the vacuum step of a blank, which is the same stack with a layer of HfO₂, less this stack's. The blank's layer has as many cations as this one. What HSE06 adds to the blank is taken from a blank with eight. No cell was tested for whether bonds still join the silica to the hafnia.", "check_against_measurements": "At this dose the method failed its check. With La, Al and Y, mean shifts from the blank were 0.37 V off, where predicting no shift gives 0.29, though the three came out in the measured order. From the stack with no layer, which wasn't the check's zero, they were 0.20 V off. The measured values were interpolated or scaled from other doses, and the other elements and quantities are unchecked at this one. No measured shift was compared for In. No measured shift was compared for Nb.", "limits": "There is no silicon channel, gate metal or fixed charge, and the layer was put at the interface by hand. The potentials have no explicit long-range electrostatics. PET-MAD's energies favour large dipoles more than r²SCAN's do, so it probably exaggerates differences between layers. The slab's free faces can set its gap. The melt's height is fixed by an assumed volume for each oxide, which the added thickness mostly repeats.", "note": "This is one small glass. Its step scatters from glass to glass by 0.6 to 1.2 V, depending on the layer, so only the mean of many is a prediction. A state's shares are as the DFT code divides it among the atoms, and another division would give other shares.", "zero_of_the_shifts": "The blank only adds HfO₂ to HfO₂, which should shift nothing, yet its vacuum step lies 0.41 ± 0.05 V from that of the stack with no layer, for an unknown cause. So the zero of these shifts is unsure by about that much, and those from the blank were mostly more negative than the measured ones. This layer's mean shift is negative from the blank and positive from the stack with no layer, so the calculation doesn't show which way it moves a threshold.", "threshold_shift_of_all_cells_V": {"mean": -0.185, "standard_error": 0.071, "cells": 127, "mean_from_the_stack_with_no_layer": 0.226}, "r2SCAN": {"vacuum_step_hafnia_less_silica_eV": -0.955, "slab_gap_eV": 2.099, "highest_filled_state_shares": {"Si": 0.07, "O": 0.93, "Hf": 0.0, "Nb": 0.0, "In": 0.0}, "lowest_empty_state_shares": {"Si": 0.01, "O": 0.4, "Hf": 0.03, "Nb": 0.42, "In": 0.14}, "threshold_shift_V": -0.669, "largest_force_left_eV_per_angstrom": 0.084, "dopants": {"In": {"effective_coordination_number": 5.12, "oxygen_bond_angstrom": 2.155, "share_of_its_oxygens_on_Si": 0.38, "share_of_its_oxygens_on_Hf": 0.38}, "Nb": {"effective_coordination_number": 4.46, "oxygen_bond_angstrom": 1.91, "share_of_its_oxygens_on_Si": 0.31, "share_of_its_oxygens_on_Hf": 0.38}}, "Si_O_Si_bridges": 40, "oxygens_on_one_Si": 16, "O_O_bonds": 0}, "structure_from_the_learned_potentials": {"cell_angstrom": [10.5, 10.5, 31.0], "elements": "Si Si O O O O Si Si O Si Si Si O O Si O O O O O Si Si Si O Si Si O O Si Si O Si O O O O O Si Si O O O O O O O O O O O Si O Si O O O Si O O O Si O O O O O O O O Si Si O O O O O Hf Hf Hf O O O Hf O O O O O Hf O Hf O Hf O O O O Hf O O Hf O Hf Hf Hf O O Hf Hf O Hf O O O O O Hf O O O O O Hf Hf Hf O Hf O Hf O O O O O O Hf O O O O O Hf O Hf O Nb In O O Nb O O O O O O Nb Nb O O O O O O O In O O O In Nb O O O Nb O O In In In", "tags": "111011101000100000101010100111110001000011100110010010100101111001100101112111111212122221212121122212221112112222121112212121122211112222221121111111111111111111111111111111111111", "positions_angstrom": [[1.486, 2.972, 12.603], [8.143, 1.089, 9.321], [1.845, 5.681, 9.691], [2.651, 1.291, 7.307], [2.669, 2.661, 13.601], [0.566, 1.76, 12.049], [3.546, 1.475, 14.352], [8.625, 1.405, 6.198], [7.958, 9.178, 14.506], [2.862, 2.906, 7.238], [1.826, 6.92, 8.59], [10.411, 3.842, 6.148], [3.704, 9.178, 11.174], [6.499, 3.457, 7.471], [7.624, 4.631, 7.515], [4.256, 3.054, 6.316], [7.015, 5.874, 6.691], [8.949, 10.359, 5.775], [4.918, 2.171, 14.846], [7.37, 8.236, 5.649], [0.246, 0.4, 11.143], [3.783, 0.12, 7.345], [3.065, 4.503, 10.058], [3.461, 9.398, 6.314], [7.939, 6.763, 11.246], [7.291, 8.768, 8.856], [8.755, 1.414, 7.841], [4.988, 8.344, 17.529], [6.42, 2.541, 15.275], [7.871, 4.029, 10.413], [7.283, 5.238, 11.38], [4.157, 9.446, 12.696], [2.096, 7.242, 5.444], [6.136, 8.044, 7.966], [7.091, 1.838, 5.712], [9.53, 6.717, 10.921], [9.135, 4.276, 7.061], [0.604, 6.722, 5.932], [6.324, 7.329, 6.502], [3.176, 3.6, 8.696], [0.352, 3.985, 13.333], [1.623, 0.151, 10.336], [7.469, 2.45, 10.012], [7.843, 4.937, 9.079], [9.776, 2.42, 5.566], [7.368, 7.874, 10.195], [1.74, 8.271, 9.478], [1.421, 3.504, 6.731], [3.222, 7.095, 7.767], [9.292, 3.732, 11.207], [3.409, 7.758, 6.289], [8.639, 8.682, 7.896], [6.834, 8.21, 13.781], [4.869, 7.239, 5.78], [3.913, 0.478, 13.116], [10.0, 7.893, 5.667], [8.78, 8.806, 6.248], [10.458, 9.769, 12.276], [7.026, 10.352, 9.104], [7.711, 7.377, 12.718], [6.428, 8.169, 18.182], [5.687, 9.055, 12.993], [1.908, 3.852, 11.262], [5.224, 0.85, 7.12], [3.758, 9.966, 8.806], [6.366, 4.452, 19.861], [4.353, 4.969, 10.718], [0.204, 5.249, 5.311], [0.657, 6.54, 7.549], [2.712, 9.505, 9.948], [5.748, 2.313, 6.599], [9.469, 0.636, 10.176], [6.186, 5.986, 22.018], [8.997, 7.941, 19.725], [7.914, 2.467, 25.684], [3.756, 2.47, 21.463], [8.137, 5.958, 19.618], [4.947, 4.323, 21.552], [4.952, 7.63, 21.506], [1.085, 7.6, 20.14], [3.69, 7.352, 19.634], [2.664, 5.971, 25.677], [10.146, 7.787, 21.562], [10.356, 2.47, 25.626], [8.969, 2.401, 21.77], [7.916, 5.965, 25.678], [2.658, 9.47, 25.681], [10.31, 7.722, 23.67], [9.061, 7.719, 25.256], [0.96, 9.457, 22.013], [6.474, 9.466, 24.156], [0.953, 2.511, 22.077], [9.062, 0.716, 25.258], [9.01, 9.568, 21.728], [7.587, 4.213, 23.867], [2.891, 7.418, 15.948], [6.281, 9.246, 22.01], [3.808, 0.718, 25.256], [5.06, 0.717, 23.672], [7.589, 0.714, 23.87], [10.477, 3.805, 18.131], [5.061, 7.716, 23.669], [3.808, 7.72, 25.253], [3.81, 4.219, 25.258], [10.273, 0.779, 21.565], [3.738, 9.289, 21.597], [0.602, 4.295, 16.243], [1.224, 5.972, 24.15], [7.557, 9.583, 20.39], [1.087, 4.092, 19.943], [6.474, 5.966, 24.155], [7.588, 7.718, 23.868], [5.06, 4.217, 23.673], [10.312, 0.718, 23.67], [4.755, 5.542, 17.405], [10.357, 5.971, 25.623], [2.569, 2.289, 19.668], [7.234, 6.817, 17.702], [6.28, 2.749, 22.008], [2.338, 7.722, 23.862], [2.339, 0.721, 23.865], [0.645, 9.464, 14.9], [6.473, 2.464, 24.156], [7.465, 2.5, 20.396], [1.222, 9.471, 24.151], [9.661, 5.781, 18.281], [4.666, 0.63, 21.534], [10.352, 9.471, 25.626], [1.225, 2.47, 24.153], [2.663, 2.47, 25.682], [6.373, 7.814, 19.836], [7.23, 9.583, 18.217], [8.668, 0.831, 19.651], [0.971, 6.53, 13.55], [5.099, 9.466, 25.624], [9.061, 4.215, 25.254], [5.105, 2.466, 25.63], [5.107, 5.97, 25.629], [7.91, 9.467, 25.689], [2.339, 4.22, 23.867], [0.976, 5.855, 21.986], [10.204, 4.101, 21.574], [10.311, 4.216, 23.668], [2.284, 5.861, 20.326], [6.096, 7.252, 14.836], [9.347, 10.321, 13.81], [8.978, 2.735, 13.139], [7.28, 3.209, 14.114], [1.27, 2.245, 17.974], [1.684, 7.995, 14.606], [8.947, 3.956, 19.781], [6.578, 2.337, 18.492], [1.982, 6.096, 18.2], [3.102, 8.536, 13.537], [3.782, 4.335, 19.739], [6.236, 3.813, 16.381], [3.599, 6.971, 17.646], [10.491, 5.452, 14.991], [3.903, 2.565, 18.004], [2.743, 0.774, 15.521], [7.116, 1.264, 16.026], [9.054, 2.591, 17.461], [8.295, 0.791, 12.686], [6.332, 0.718, 20.482], [8.696, 5.386, 15.003], [0.314, 5.309, 11.357], [9.626, 10.438, 17.054], [9.923, 1.362, 14.654], [1.095, 0.833, 20.112], [1.172, 0.454, 16.758], [8.217, 0.943, 17.575], [9.022, 5.971, 21.414], [3.666, 5.968, 21.793], [3.613, 0.568, 19.746], [5.258, 3.69, 18.232], [0.282, 7.054, 15.957], [1.589, 9.189, 17.98], [6.832, 5.752, 15.888], [0.22, 7.591, 18.097], [2.227, 9.474, 20.072]]}, "structure_after_r2SCAN": {"cell_angstrom": [10.5, 10.5, 31.0], "elements": "Si Si O O O O Si Si O Si Si Si O O Si O O O O O Si Si Si O Si Si O O Si Si O Si O O O O O Si Si O O O O O O O O O O O Si O Si O O O Si O O O Si O O O O O O O O Si Si O O O O O Hf Hf Hf O O O Hf O O O O O Hf O Hf O Hf O O O O Hf O O Hf O Hf Hf Hf O O Hf Hf O Hf O O O O O Hf O O O O O Hf Hf Hf O Hf O Hf O O O O O O Hf O O O O O Hf O Hf O Nb In O O Nb O O O O O O Nb Nb O O O O O O O In O O O In Nb O O O Nb O O In In In", "tags": "111011101000100000101010100111110001000011100110010010100101111001100101112111111212122221212121122212221112112222121112212121122211112222221121111111111111111111111111111111111111", "positions_angstrom": [[1.46, 2.874, 12.537], [8.14, 1.081, 9.315], [1.862, 5.691, 9.699], [2.651, 1.291, 7.307], [2.621, 2.497, 13.537], [0.51, 1.69, 11.974], [3.466, 1.277, 14.26], [8.625, 1.405, 6.198], [7.878, 9.07, 14.504], [2.862, 2.906, 7.238], [1.826, 6.92, 8.59], [10.411, 3.842, 6.148], [3.695, 9.011, 11.092], [6.499, 3.457, 7.471], [7.624, 4.631, 7.515], [4.256, 3.054, 6.316], [7.015, 5.874, 6.691], [8.949, 10.359, 5.775], [4.852, 1.928, 14.762], [7.37, 8.236, 5.649], [0.239, 0.316, 11.087], [3.783, 0.12, 7.345], [3.055, 4.488, 10.071], [3.461, 9.398, 6.314], [7.928, 6.732, 11.208], [7.291, 8.768, 8.856], [8.755, 1.414, 7.841], [4.97, 8.065, 17.349], [6.372, 2.298, 15.107], [7.866, 4.023, 10.407], [7.251, 5.216, 11.366], [4.102, 9.267, 12.625], [2.096, 7.242, 5.444], [6.136, 8.044, 7.966], [7.091, 1.838, 5.712], [9.504, 6.658, 10.849], [9.135, 4.276, 7.061], [0.604, 6.722, 5.932], [6.324, 7.329, 6.502], [3.176, 3.6, 8.696], [0.326, 3.837, 13.295], [1.651, 0.134, 10.321], [7.47, 2.441, 10.011], [7.843, 4.937, 9.079], [9.776, 2.42, 5.566], [7.359, 7.87, 10.188], [1.687, 8.288, 9.426], [1.421, 3.504, 6.731], [3.222, 7.095, 7.767], [9.289, 3.724, 11.186], [3.409, 7.758, 6.289], [8.639, 8.682, 7.896], [6.792, 8.094, 13.749], [4.869, 7.239, 5.78], [3.796, 0.294, 13.01], [10.0, 7.893, 5.667], [8.78, 8.806, 6.248], [10.447, 9.658, 12.173], [7.026, 10.352, 9.104], [7.747, 7.349, 12.684], [6.412, 7.899, 18.002], [5.628, 8.918, 12.965], [1.894, 3.797, 11.233], [5.224, 0.85, 7.12], [3.758, 9.966, 8.806], [6.36, 4.177, 19.663], [4.341, 4.93, 10.752], [0.204, 5.249, 5.311], [0.657, 6.54, 7.549], [2.705, 9.47, 9.916], [5.748, 2.313, 6.599], [9.475, 0.597, 10.121], [6.24, 5.707, 21.809], [8.971, 7.655, 19.575], [7.963, 2.175, 25.497], [3.802, 2.193, 21.282], [8.115, 5.67, 19.475], [4.981, 4.05, 21.374], [4.975, 7.351, 21.333], [1.068, 7.299, 19.967], [3.678, 7.087, 19.457], [2.713, 5.68, 25.491], [10.149, 7.504, 21.393], [10.404, 2.178, 25.44], [9.006, 2.103, 21.58], [7.965, 5.674, 25.492], [2.706, 9.179, 25.495], [10.358, 7.431, 23.483], [9.109, 7.427, 25.07], [0.999, 9.165, 21.825], [6.522, 9.175, 23.97], [1.009, 2.219, 21.866], [9.11, 0.424, 25.072], [9.035, 9.296, 21.547], [7.636, 3.922, 23.68], [2.813, 7.185, 15.789], [6.32, 8.955, 21.832], [3.856, 0.426, 25.07], [5.108, 0.425, 23.485], [7.638, 0.423, 23.684], [10.457, 3.542, 17.973], [5.109, 7.424, 23.483], [3.856, 7.428, 25.067], [3.859, 3.927, 25.072], [10.299, 0.487, 21.383], [3.769, 9.002, 21.433], [0.556, 4.083, 16.108], [1.273, 5.68, 23.964], [7.574, 9.304, 20.21], [1.086, 3.831, 19.773], [6.523, 5.674, 23.969], [7.637, 7.426, 23.682], [5.108, 3.925, 23.487], [10.36, 0.426, 23.484], [4.718, 5.271, 17.197], [10.405, 5.679, 25.437], [2.562, 2.001, 19.538], [7.22, 6.541, 17.549], [6.327, 2.481, 21.82], [2.386, 7.43, 23.676], [2.388, 0.429, 23.679], [0.582, 9.263, 14.748], [6.522, 2.172, 23.97], [7.488, 2.208, 20.206], [1.27, 9.18, 23.965], [9.645, 5.514, 18.141], [4.69, 0.344, 21.369], [10.401, 9.18, 25.44], [1.273, 2.178, 23.967], [2.711, 2.179, 25.496], [6.349, 7.565, 19.65], [7.217, 9.31, 18.028], [8.655, 0.54, 19.458], [0.857, 6.352, 13.372], [5.147, 9.175, 25.438], [9.11, 3.923, 25.068], [5.153, 2.175, 25.444], [5.155, 5.679, 25.443], [7.958, 9.175, 25.503], [2.387, 3.928, 23.68], [1.017, 5.561, 21.815], [10.226, 3.816, 21.4], [10.359, 3.924, 23.482], [2.301, 5.578, 20.158], [6.062, 7.07, 14.742], [9.283, 10.153, 13.717], [8.927, 2.553, 12.997], [7.168, 2.966, 13.899], [1.272, 2.006, 17.831], [1.601, 7.792, 14.458], [8.94, 3.683, 19.626], [6.558, 2.05, 18.318], [1.969, 5.82, 18.029], [3.036, 8.321, 13.411], [3.788, 4.07, 19.572], [6.228, 3.55, 16.232], [3.564, 6.712, 17.459], [10.403, 5.22, 14.866], [3.892, 2.287, 17.858], [2.672, 0.552, 15.416], [7.104, 1.037, 15.841], [9.047, 2.31, 17.327], [8.234, 0.588, 12.56], [6.341, 0.435, 20.317], [8.615, 5.103, 14.888], [0.326, 5.316, 11.397], [9.621, 10.173, 16.891], [9.83, 1.214, 14.516], [1.089, 0.515, 19.9], [1.161, 0.186, 16.703], [8.187, 0.666, 17.389], [9.06, 5.687, 21.242], [3.703, 5.691, 21.619], [3.607, 0.285, 19.599], [5.236, 3.42, 18.062], [0.208, 6.841, 15.798], [1.61, 8.891, 17.823], [6.734, 5.507, 15.74], [0.202, 7.32, 17.936], [2.256, 9.157, 19.906]]}, "run_times": ["melt and quench of 2 cells with the learned potential PET-MAD, 64 runs (180 atoms): 2,372 to 5,645 s each on 4 vCPUs (AMD EPYC, Intel Xeon).", "r²SCAN relaxation, 128 runs (180 atoms): 135 to 1,018 s each on 16 vCPUs (AMD EPYC, Intel Xeon).", "HSE06 single point, 4 runs (180 atoms): 771 to 895 s each on 16 vCPUs (AMD EPYC)."]}